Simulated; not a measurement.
{"material": "Fe(110) on Zr-ended Zr₂SnC(0001) (211 MAX structure)", "family": "metal films on conducting carbides and nitrides", "design": {"metal": "Fe(110)", "substrate": "Zr2SnC(0001):Zr"}, "interface": "Fe(110) on Zr-ended Zr₂SnC(0001) (211 MAX structure)", "metal_structure": "bcc", "model": "A clean film on a clean face, at 0 K. It is strained to a common cell with at least six of its atoms to a layer, and never to a smaller one or a multiple of that, even where the two lattices match, so it usually meets the face at many different sites. The work of adhesion is the work to part them, or twice the metal's surface energy if that is less. The contact angle follows from it by the Young–Dupré equation.", "method": "r²SCAN+rVV10 with PAW at 450 eV, in the DFT code. The learned potential PET-MAD searched for the face's reconstruction and the film's placing, and DFT relaxed the lowest that it found, with the ceramic's lower half held and the film's outer layers rigid. There is no dipole correction. Each material's crystal and surface energy, and an insulator's band edges, were calculated once beforehand, and aren't among this design's timed runs.", "check_against_measurements": {"summary": "The work of adhesion was compared with published wetting, mostly read at second hand (Samsonov 1980, Xiao 1996, Nicholas 1998, Frage 2002, and others). Nearly all is of liquid drops, whose works were divided by 0.78, the median ratio of the liquids' measured tensions to the calculated surface energies. Only six pairs on these crystals were scored, too few for a verdict. Changes between Ag, Cu, Co and Ni on TiN were 0.89 J/m² off, against 1.68 for predicting none. The one change of substrate was 2.7 J/m² off, against a single doubtful angle for Co on ZrN, so the least change is supported only for a change of metal. On TiN and TiC, Ag, Cu, Co and Sn came out 0.5 to 1.2 J/m² too high. Pairs that reacted in the laboratory or were disputed were left out, though some are allowed here, such as Co on TiC. The angle was not scored, and the height is unchecked. Those six are all on the rock salt structure. Two that were found later, Cu on Mo₂C and Ag on Ti₂SnC, were missed by 0.1 and 0.2 J/m². The second was calculated to wet fully, so its value is just twice silver's surface energy. The other structures are unchecked, as are films of Sb, Bi and compounds.", "properties": {"work of adhesion": {"bar": "missed, with an error in a change of 1.30 J/m² where at most 0.45 was allowed, on 4 independent changes where 8 were needed", "least_change_taken_as_resolved": "1.5 J/m²"}}}, "warnings": ["This face's ending names its highest atoms, or an ionic crystal's highest cation, which needn't make up its whole outer plane.", "PET-MAD has no spin and distorts iron films, so this placing is little better than random. A defect left in the film can lower the work by about 0.25 J/m².", "The pair was screened for reactions by a potential with no spin, which can miss this metal's."], "work_of_adhesion_J_per_m2": 4.35, "work_to_part_J_per_m2": 4.35, "work_to_part_before_sides_relax_J_per_m2": 4.4, "work_to_part_by_PET_MAD_J_per_m2": 4.88, "given_back_as_sides_relax_J_per_m2": {"film": 0.04, "ceramic": 0.02}, "contact_angle_degrees": 58, "metal_surface_energy_J_per_m2": 2.84, "ceramic_surface_energy_mean_of_both_faces_J_per_m2": 2.14, "first_layer_above_highest_ceramic_atom_angstrom": 2.45, "first_layer_to_nearest_ceramic_atom": {"Fe–Sn": {"least_angstrom": 7.48, "mean_angstrom": 7.51, "film_atoms": 12, "film_atoms_near_the_least": 12, "near_means_within_angstrom": 0.35}, "Fe–Zr": {"least_angstrom": 2.61, "mean_angstrom": 2.78, "film_atoms": 12, "film_atoms_near_the_least": 12, "near_means_within_angstrom": 0.35}, "Fe–C": {"least_angstrom": 3.68, "mean_angstrom": 3.95, "film_atoms": 12, "film_atoms_near_the_least": 9, "near_means_within_angstrom": 0.35}}, "in_the_top_angstrom_of_a_cell_of_the_bare_face": "1 Zr", "area_angstrom2": 68.7, "film_principal_strains": [0.021, -0.0274], "angle_as_laid_between_film_shortest_in_plane_bond_and_face_shortest_repeat_degrees": 23.4, "k_mesh": [5, 2, 1], "crystals": ["Zr₂SnC is indexed in P63/mmc, with a = 3.366 Å, c = 14.620 Å, as DFT relaxed it. It started from the Materials Project's entry mp-4613, which PET-MAD relaxed first."], "structure_relaxed_by_PET_MAD": {"cell_angstrom": [[-5.048, 2.915, 0.0], [-3.366, -11.658, 0.0], [0.0, 0.0, 31.375]], "elements": ["Sn", "Sn", "Sn", "Sn", "Sn", "Sn", "Sn", "Zr", "Zr", "Zr", "Zr", "Zr", "Zr", "Zr", "C", "C", "C", "C", "C", "C", "C", "Zr", "Zr", "Zr", "Zr", "Zr", "Zr", "Zr", "Sn", "Sn", "Sn", "Sn", "Sn", "Sn", "Sn", "Zr", "Zr", "Zr", "Zr", "Zr", "Zr", "Zr", "C", "C", "C", "C", "C", "C", "C", "Zr", "Zr", "Zr", "Zr", "Zr", "Zr", "Zr", "Fe", "Fe", "Fe", "Fe", "Fe", "Fe", "Fe", "Fe", "Fe", "Fe", "Fe", "Fe", "Fe", "Fe", "Fe", "Fe", "Fe", "Fe", "Fe", "Fe", "Fe", "Fe", "Fe", "Fe", "Fe", "Fe", "Fe", "Fe", "Fe", "Fe", "Fe", "Fe", "Fe", "Fe", "Fe", "Fe", "Fe", "Fe", "Fe", "Fe", "Fe", "Fe", "Fe", "Fe", "Fe", "Fe", "Fe", "Fe"], "positions_angstrom": [[-3.366, -9.714, 5.5], [-6.731, -3.885, 5.5], [-5.049, -6.799, 5.5], [-5.049, -0.97, 5.5], [-3.366, -3.885, 5.5], [-6.731, -9.714, 5.5], [-1.683, -0.97, 5.5], [-6.731, -7.773, 8.073], [-5.048, -4.858, 8.073], [-3.365, -7.773, 8.073], [-3.365, -1.944, 8.073], [-1.683, -4.858, 8.073], [-1.683, 0.971, 8.073], [-5.048, 0.971, 8.073], [-5.048, -8.744, 9.316], [-3.366, -5.829, 9.316], [-6.731, -5.829, 9.316], [-1.683, -2.914, 9.316], [-5.048, -2.914, 9.316], [-0.0, 0.0, 9.316], [-3.366, 0.0, 9.316], [-3.366, -9.715, 10.563], [-6.731, -3.886, 10.563], [-5.048, -6.801, 10.563], [-5.048, -0.972, 10.563], [-3.366, -3.886, 10.563], [-3.366, 1.943, 10.563], [-1.683, -0.972, 10.563], [-6.722, -7.77, 12.995], [-5.048, -4.87, 12.996], [-3.358, -7.774, 13.0], [-3.354, -1.954, 12.985], [-1.679, -4.877, 12.993], [-1.663, 0.977, 12.99], [-5.033, 0.964, 12.985], [-3.342, -9.708, 15.452], [-6.717, -3.896, 15.456], [-5.033, -6.8, 15.454], [-5.049, -0.972, 15.411], [-3.372, -3.878, 15.428], [-3.356, 1.953, 15.424], [-1.689, -0.953, 15.416], [-5.034, -8.752, 16.641], [-3.357, -5.829, 16.624], [-6.704, -5.83, 16.666], [-1.697, -2.899, 16.593], [-5.044, -2.91, 16.632], [0.003, 0.009, 16.613], [-3.367, 0.004, 16.6], [-6.695, -7.806, 17.997], [-4.985, -4.859, 18.022], [-3.365, -7.77, 18.01], [-3.364, -1.924, 17.985], [-1.695, -4.818, 17.938], [-1.685, 0.986, 17.983], [-5.065, 0.956, 17.9], [-8.002, -2.69, 20.124], [-5.548, -1.779, 20.174], [-8.285, -4.974, 20.543], [-6.031, -4.138, 20.354], [-8.693, -0.363, 20.324], [-9.868, -8.675, 20.416], [-7.987, -7.17, 20.108], [-10.3, -3.67, 20.107], [-9.71, -11.133, 20.358], [-7.615, -9.666, 20.132], [-10.325, -6.179, 20.327], [-12.21, -9.006, 20.076], [-9.506, -2.24, 21.892], [-7.223, -1.237, 21.886], [-9.732, -4.653, 22.122], [-7.392, -3.626, 22.14], [-5.105, -2.811, 22.086], [-11.434, -7.761, 21.939], [-9.082, -7.133, 22.092], [-6.712, -6.026, 21.928], [-11.278, -10.377, 21.948], [-8.855, -9.729, 22.078], [-6.937, -8.382, 21.947], [-8.393, -12.086, 22.035], [-8.235, -2.501, 23.857], [-5.992, -1.529, 23.857], [-7.955, -4.93, 23.857], [-5.711, -3.958, 23.857], [-8.516, -0.072, 23.857], [-9.918, -8.33, 23.857], [-7.674, -7.359, 23.857], [-10.479, -3.472, 23.857], [-9.638, -10.759, 23.857], [-7.394, -9.788, 23.857], [-10.199, -5.901, 23.857], [-12.162, -9.302, 23.857], [-9.498, -1.772, 25.875], [-7.254, -0.801, 25.875], [-9.217, -4.201, 25.875], [-6.973, -3.23, 25.875], [-4.73, -2.258, 25.875], [-11.18, -7.602, 25.875], [-8.937, -6.63, 25.875], [-6.693, -5.658, 25.875], [-10.9, -10.03, 25.875], [-8.656, -9.059, 25.875], [-6.412, -8.087, 25.875], [-8.376, -11.488, 25.875]]}, "structure_relaxed_by_DFT": {"cell_angstrom": [[-5.048, 2.915, 0.0], [-3.366, -11.658, 0.0], [0.0, 0.0, 31.375]], "elements": ["Sn", "Sn", "Sn", "Sn", "Sn", "Sn", "Sn", "Zr", "Zr", "Zr", "Zr", "Zr", "Zr", "Zr", "C", "C", "C", "C", "C", "C", "C", "Zr", "Zr", "Zr", "Zr", "Zr", "Zr", "Zr", "Sn", "Sn", "Sn", "Sn", "Sn", "Sn", "Sn", "Zr", "Zr", "Zr", "Zr", "Zr", "Zr", "Zr", "C", "C", "C", "C", "C", "C", "C", "Zr", "Zr", "Zr", "Zr", "Zr", "Zr", "Zr", "Fe", "Fe", "Fe", "Fe", "Fe", "Fe", "Fe", "Fe", "Fe", "Fe", "Fe", "Fe", "Fe", "Fe", "Fe", "Fe", "Fe", "Fe", "Fe", "Fe", "Fe", "Fe", "Fe", "Fe", "Fe", "Fe", "Fe", "Fe", "Fe", "Fe", "Fe", "Fe", "Fe", "Fe", "Fe", "Fe", "Fe", "Fe", "Fe", "Fe", "Fe", "Fe", "Fe", "Fe", "Fe", "Fe", "Fe", "Fe"], "positions_angstrom": [[-3.366, -9.714, 5.5], [-6.731, -3.885, 5.5], [-5.049, -6.799, 5.5], [-5.049, -0.97, 5.5], [-3.366, -3.885, 5.5], [-6.731, -9.714, 5.5], [-1.683, -0.97, 5.5], [-6.731, -7.773, 8.073], [-5.048, -4.858, 8.073], [-3.365, -7.773, 8.073], [-3.365, -1.944, 8.073], [-1.683, -4.858, 8.073], [-1.683, 0.971, 8.073], [-5.048, 0.971, 8.073], [-5.048, -8.744, 9.316], [-3.366, -5.829, 9.316], [-6.731, -5.829, 9.316], [-1.683, -2.914, 9.316], [-5.048, -2.914, 9.316], [-0.0, 0.0, 9.316], [-3.366, 0.0, 9.316], [-3.366, -9.715, 10.563], [-6.731, -3.886, 10.563], [-5.048, -6.801, 10.563], [-5.048, -0.972, 10.563], [-3.366, -3.886, 10.563], [-3.366, 1.943, 10.563], [-1.683, -0.972, 10.563], [-6.736, -7.775, 12.978], [-5.051, -4.857, 12.975], [-3.367, -7.774, 12.977], [-3.365, -1.94, 12.978], [-1.686, -4.865, 12.978], [-1.68, 0.973, 12.979], [-5.053, 0.964, 12.981], [-3.373, -9.718, 15.408], [-6.741, -3.894, 15.406], [-5.054, -6.804, 15.395], [-5.055, -0.984, 15.407], [-3.365, -3.889, 15.398], [-3.37, 1.932, 15.401], [-1.684, -0.974, 15.406], [-5.058, -8.751, 16.63], [-3.371, -5.828, 16.63], [-6.735, -5.835, 16.629], [-1.684, -2.912, 16.63], [-5.053, -2.926, 16.626], [0.001, -0.004, 16.628], [-3.374, -0.013, 16.63], [-6.722, -7.789, 17.903], [-5.037, -4.868, 17.903], [-3.397, -7.762, 17.917], [-3.359, -1.949, 17.905], [-1.697, -4.861, 17.909], [-1.691, 0.974, 17.909], [-5.046, 0.954, 17.906], [-8.34, -2.655, 20.299], [-6.067, -1.628, 20.454], [-8.067, -5.076, 20.491], [-5.898, -4.045, 20.368], [-8.698, -0.249, 20.367], [-10.057, -8.526, 20.455], [-7.872, -7.468, 20.368], [-10.621, -3.596, 20.291], [-9.811, -10.911, 20.341], [-7.514, -9.856, 20.365], [-10.303, -6.044, 20.303], [-12.301, -9.387, 20.344], [-9.629, -1.902, 22.363], [-7.397, -0.928, 22.393], [-9.376, -4.316, 22.388], [-7.115, -3.354, 22.392], [-4.863, -2.388, 22.403], [-11.326, -7.718, 22.392], [-9.08, -6.758, 22.39], [-6.814, -5.794, 22.397], [-11.045, -10.16, 22.378], [-8.785, -9.192, 22.404], [-6.549, -8.212, 22.368], [-8.511, -11.61, 22.379], [-8.378, -2.635, 24.404], [-6.135, -1.664, 24.404], [-8.098, -5.064, 24.404], [-5.854, -4.093, 24.404], [-8.659, -0.206, 24.404], [-10.061, -8.465, 24.404], [-7.817, -7.493, 24.404], [-10.622, -3.607, 24.404], [-9.781, -10.893, 24.404], [-7.537, -9.922, 24.404], [-10.342, -6.036, 24.404], [-12.305, -9.436, 24.404], [-9.64, -1.907, 26.422], [-7.397, -0.935, 26.422], [-9.36, -4.336, 26.422], [-7.116, -3.364, 26.422], [-4.873, -2.392, 26.422], [-11.323, -7.736, 26.422], [-9.08, -6.764, 26.422], [-6.836, -5.793, 26.422], [-11.043, -10.165, 26.422], [-8.799, -9.193, 26.422], [-6.555, -8.222, 26.422], [-8.519, -11.622, 26.422]]}, "notes_on_the_results": {"warnings": ["The ceramic itself would cleave for less than the work of adhesion, at 4.29 J/m²."]}, "run_times": ["search of a film's placings with PET-MAD (104 atoms): 70 s on 16 vCPUs (AMD EPYC).", "r²SCAN+rVV10 relaxation of a slab (104 atoms): 3,392 s on 60 vCPUs (Intel Xeon).", "r²SCAN+rVV10 relaxation of a slab, 4 runs (48 to 56 atoms): 24 to 380 s each on 16 vCPUs (AMD EPYC, Intel Xeon)."]}